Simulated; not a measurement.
{"title": "HF splitting its H–F bond, from starts over HfF₃ and O, on bare amorphous HfO₂ (after 3 HF)", "sort": "a cation's further halogenation", "process": "chemical etching, by neutral molecules or atoms in a vacuum, with no ions, light or solvent", "equation": "*HfF₃ + HF(g) → *HfF₃–F + H (on 1 O)", "notation": "A star marks an atom that is bound to the rest of the solid, a dot a dangling bond, and (g) one molecule or atom in the gas. A cation is written with every halogen that touches it, shared ones included, and without its other anions, so that isn't its valence.", "surface": "bare amorphous HfO₂. The surface had already been through *Hf + *O + HF(g) → *Hf–F + *O–H. Then came *HfF + *O + HF(g) → *HfF–F + *O–H. Then came *HfF₂ + *O + HF(g) → *HfF₂–F + *O–H. Each earlier step gave the lowest such product that a search found, whatever its barrier. A freer search of one of those steps ended with another bond broken, and the search for this step didn't start from that form, whatever its energy.", "molecules": ["HF, hydrogen fluoride"], "series": [{"series": "A molecule parts over two of the surface's atoms (the etchant: HF; the proton's relay: none; the earlier steps: 3 × HF on one cation; the atoms to which its halves are drawn: a cation and O)", "what_changes": "the surface and its site", "here": "bare amorphous HfO₂; Hf and O"}, {"series": "A molecule parts over two of the surface's atoms (the etchant: HF; the proton's relay: none; the surface: bare amorphous HfO₂; the atoms to which its halves are drawn: Hf and O; the earlier steps' gas: HF)", "what_changes": "the number of earlier steps on that atom", "here": "3"}, {"series": "A molecule parts over two of the surface's atoms (the etchant: HX; the proton's relay: none; the surface: bare amorphous HfO₂; the earlier steps: 3 × HX on one Hf; the atoms to which its halves are drawn: Hf and O)", "what_changes": "the halogen X", "here": "F"}], "method": {"slab": "The slab was cut from a glass that the learned potential PET-MAD-S 1.6 quenched from the melt, and that r²SCAN+rVV10 relaxed to zero stress. Its lower part is held, and carries three split water molecules. That potential placed the water, and annealed the slab, and r²SCAN+rVV10 then chose among several forms. For this record DFT relaxed all but the 49 held atoms of the slab's 99 (Hf₂₈H₉O₅₉F₃), in a periodic cell of 11.05 by 10.82 Å at 92° (1.19 nm²) that is 27.5 Å high.", "dft": "Plane-wave PAW DFT, with a cutoff of 570 eV (around which the plane waves fade out), the Γ point alone, Gaussian smearing of 0.01 eV and a dipole correction. Each gas is one molecule in a box, at the same cutoff. Structures were converged on r²SCAN+rVV10's own forces, to 0.03 eV/Å unless a doubt says otherwise, by our optimiser, in which a learned potential only chooses the next point. Each energy is then a single point with a search for lower electronic states, magnetic ones included. The values in HSE06-D3(BJ), rev-vdW-DF2, RPBE and ωB97M-V are such single points on r²SCAN+rVV10's structures, and not those methods' own minima or saddles. RPBE has no dispersion term, so can put a state that dispersion binds, as it does a large adsorbed molecule, far too high.", "search": "Paths were searched with the potential PET-MAD (PET-MAD-S 1.6, learned from r²SCAN without spin), with D3(BJ) added. From 4 choices of reacting atoms it relaxed 112 poses with the bonds half made, tried to climb from 17 of them to saddles, and drove the bonds from 10 other starts, and found 6 paths, repeats included. 5 of the lowest paths were then tried in DFT. The record gives one that runs downhill from the gas if there is one, and otherwise the lowest, preferring those without side reactions. Each saddle has a negative curvature in DFT, and was followed down on both sides. A lower path, or another reaction altogether, may exist. Any barrier between the gas and the path's start wasn't searched for in DFT. Beside those counts, a second search from 35 new starts, with another learned potential, offered DFT two further paths. The path that is given came from it.", "zero_point_terms": "They are harmonic, from the vibrations of 6 atoms at and around the reacting bonds, with all the others held.", "warnings": "The optimiser's points go through the program's interface for dynamics, which can warn of a trajectory's energy whenever the search jumps to an unrelated structure. A real change of electronic state at a given structure shows against its single point, and is then listed as a doubt."}, "known_errors": ["This sort of step hasn't been checked against measurements. Where 17 saddles from the same search were set against experiments, mostly for small molecules on silicon and metals, r²SCAN+rVV10's energy from the gas was off by 0.38 eV on average (70% of their mean size), and too low in 16.", "In a random 44 steps with a whole barrier, a harder search from another seed moved that by a mean 0.04 eV (3%), and lowered no highest saddle by over 0.05 eV, but in two it found only a barrier 0.3 or 0.5 eV (5 or 48%) higher. Of eight with a partial or stray path, it lowered one by 1.05 eV (75% of those barriers' mean). Of 11 with no barrier, it gave a saddle in one. ", "Energies are electronic ones, extrapolated to no smearing, with no zero-point, thermal or entropy terms and no spin–orbit coupling. They hold for this slab and coverage, and the slab's size wasn't varied for this case.", "A surface that earlier steps prepared may not be in its lowest form. "], "doubts": ["This is one patch of 1.2 nm² of one glass, whose sites differ from each other and from other patches'.", "Some of these results are doubtful; see the notes after them."], "reacting_bonds": {"mechanism_searched": "The molecule's F goes to Hf. Its H is drawn towards O, but may end elsewhere.", "site_and_mechanism": "over two bonded atoms", "bonds_to_form": ["Hf79–F100"], "bonds_to_break": ["F100–H101"], "pairs_that_the_search_drew_together": ["O75–H101"], "bonds_free_to_break_or_stay": ["Hf79–O75"]}, "outcome": "One saddle was found on the path. The reacting atom loses a halogen on the way, so the path doesn't end in the named product.", "values": [{"quantity": "barrier, on a path to another product", "definition": "The energy of the saddle less that of the adsorbed complex. The path itself starts 0.64 eV above the latter, and no barrier between those two was calculated.", "eV": {"r²SCAN+rVV10": 1.44, "HSE06-D3(BJ)": 1.36, "rev-vdW-DF2": 1.27, "RPBE": 0.83, "ωB97M-V": 1.46}, "agreement": "The slab's 4 methods with dispersion span 0.19 eV, or 13% of r²SCAN+rVV10's value.", "zero_point_term_to_add_eV": {"r²SCAN+rVV10": 0.0}}, {"quantity": "saddle's energy from the gas, on a path to another product", "definition": "The energy of the saddle less that of the reactants apart. It's negative where the saddle lies below the gas's level.", "eV": {"r²SCAN+rVV10": 0.14, "HSE06-D3(BJ)": 0.23, "rev-vdW-DF2": 0.22, "RPBE": 0.54, "ωB97M-V": 0.22}, "agreement": "The slab's 4 methods with dispersion agree on the sign, and span 0.09 eV, or 64% of r²SCAN+rVV10's value. RPBE, without dispersion, has the same sign as r²SCAN+rVV10.", "zero_point_term_to_add_eV": {"r²SCAN+rVV10": 0.06}}, {"quantity": "reverse barrier, with further reactions", "definition": "The energy of the saddle less that of the path's end. It isn't that of the equation as written, since other bonds have changed too (in the path's end, Hf79–F96 parted).", "eV": {"r²SCAN+rVV10": 0.77, "HSE06-D3(BJ)": 0.69, "rev-vdW-DF2": 0.63, "RPBE": 0.45, "ωB97M-V": 0.75}, "agreement": "The slab's 4 methods with dispersion span 0.14 eV, or 18% of r²SCAN+rVV10's value.", "zero_point_term_to_add_eV": {"r²SCAN+rVV10": -0.05}}, {"quantity": "adsorption energy", "definition": "The energy of the adsorbed complex less that of the reactants apart. It's negative where the gas binds, before it reacts. Only places near the reacting sites were searched.", "eV": {"HSE06-D3(BJ)": -1.14, "rev-vdW-DF2": -1.05, "RPBE": -0.29, "ωB97M-V": -1.25}, "zero_point_term_to_add_eV": {"r²SCAN+rVV10": 0.06}}, {"quantity": "reaction energy, with further reactions", "definition": "The energy of the path's end less that of the reactants apart. It's negative where the step releases energy. The product is the minimum in which this path ends, and may not be the lowest. It isn't that of the equation as written, since other bonds have changed too (in the path's end, Hf79–F96 parted).", "eV": {"r²SCAN+rVV10": -0.63, "HSE06-D3(BJ)": -0.46, "rev-vdW-DF2": -0.41, "RPBE": 0.09, "ωB97M-V": -0.54}, "agreement": "The slab's 4 methods with dispersion agree on the sign, and span 0.22 eV, or 35% of r²SCAN+rVV10's value. RPBE, without dispersion, has the opposite sign to r²SCAN+rVV10.", "zero_point_term_to_add_eV": {"r²SCAN+rVV10": 0.11}}], "notes": ["No rate is given, since the barrier or the vibrations that were calculated don't support one."], "states": {"about": "All of these are r²SCAN+rVV10's, unless a key names another method. An atom's number is its place in the cell, and a bonded neighbour is any atom within about 1.3 times the sum of the covalent radii, which at a saddle can be a mere contact. Energies count from the surface before the step, with any arriving gas far away. An imaginary wavenumber is from DFT's curvature along a direction that the optimiser's model gave, so its size is a lower limit. Stiff vibrations are the harmonic ones above 1300 cm⁻¹, of the atoms around the reacting bonds alone. A slab's gap and edges are those of the whole thin slab at its k-points, surface states and underside included, so they aren't the material's own. Where a molecule has no bound empty level, its LUMO is a state of its box. The dipole is the whole cell's, and is positive where its positive end is on top.", "in_order": [{"state": "the surface before the step", "is": "a minimum", "lengths_Å": {"Hf79–O75": 2.09}, "bonded_neighbours_Å": {"O75": "Hf64 2.07, Hf79 2.09, Hf60 2.13", "Hf79": "F96 1.92, F94 2.21, F98 2.34, O75 2.09, O51 2.11, O78 2.18, O53 2.22"}, "bader_charges_e": {"O75": -1.34, "Hf79": 2.81}, "gap_eV": {"r²SCAN+rVV10": 4.22, "HSE06-D3(BJ)": 5.3}, "band_edges_from_the_vacuum_eV": {"r²SCAN+rVV10": {"highest_filled": -6.67, "lowest_empty": -2.45}, "HSE06-D3(BJ)": {"highest_filled": -7.37, "lowest_empty": -2.08}}, "dipole_e_Å": -0.17}, {"state": "the arriving gas", "is": "a molecule of HF", "lengths_Å": {"F100–H101": 0.92}, "stiff_vibrations_per_cm": [4095], "bonded_neighbours_Å": {"F100": "H101 0.92", "H101": "F100 0.92"}, "bader_charges_e": {"F100": -0.72, "H101": 0.72}, "homo_lumo_gap_eV": {"r²SCAN+rVV10": 9.73, "HSE06-D3(BJ)": 10.74}}, {"state": "the adsorbed complex", "is": "a minimum off the path, the lowest that was found with the gas whole, which may lie at another site", "lengths_Å": {"F100–H101": 1.05, "F100–Hf62": 2.24, "H101–F96": 1.26}, "stiff_vibrations_per_cm": [1997], "bonded_neighbours_Å": {"Hf62": "O42 2.02, O78 2.06, O61 2.07, O53 2.09, O80 2.13, O54 2.30, F100 2.24", "F96": "H101 1.26, Hf79 2.07", "F100": "H101 1.05, Hf62 2.24", "H101": "F100 1.05, F96 1.26"}, "bader_charges_e": {"Hf62": 2.72, "F96": -0.75, "F100": -0.78, "H101": 0.74, "sum over the atoms from the gas": -0.04}, "gap_eV": {"r²SCAN+rVV10": 4.24, "HSE06-D3(BJ)": 5.32}, "dipole_e_Å": -0.16, "other_bonds_since_the_reactants": "Hf55–O66, Hf62–F100 and F96–H101 formed, and O66–Hf73 parted"}, {"state": "the path's start", "is": "a minimum", "energy_eV": -0.66, "lengths_Å": {"Hf79–F100": 3.76, "F100–H101": 0.95, "O75–H101": 2.82, "Hf79–O75": 2.08}}, {"state": "the saddle", "is": "a saddle", "energy_eV": 0.14, "lengths_Å": {"Hf79–F100": 2.78, "F100–H101": 0.95, "O75–H101": 1.69, "Hf79–O75": 2.12}, "angles_deg": {"H101–F100–Hf79": 70, "O75–Hf79–F100": 60}, "imaginary_wavenumber_per_cm": 70, "stiff_vibrations_per_cm": [3370], "bonded_neighbours_Å": {"O75": "Hf79 2.12, Hf64 2.13, Hf60 2.16", "Hf79": "O51 2.05, O75 2.12, O78 2.14, O53 2.36, F96 2.09, F94 2.18, F98 2.19", "F100": "H101 0.95", "H101": "F100 0.95"}, "bader_charges_e": {"O75": -1.36, "Hf79": 2.83, "F100": -0.77, "H101": 0.72, "sum over the atoms from the gas": -0.04}, "gap_eV": {"r²SCAN+rVV10": 4.24, "HSE06-D3(BJ)": 5.3}, "dipole_e_Å": 0.02, "other_bonds_since_the_reactants": "Hf62–F96 formed"}, {"state": "the path's end", "is": "a minimum", "energy_eV": -0.63, "lengths_Å": {"Hf79–F100": 1.92, "F100–H101": 2.2, "O75–H101": 0.97, "Hf79–O75": 2.3}, "stiff_vibrations_per_cm": [3684], "bonded_neighbours_Å": {"O75": "H101 0.97, Hf64 2.24, Hf60 2.26, Hf79 2.30", "Hf79": "F100 1.92, F98 2.22, F94 2.31, O78 2.07, O51 2.07, O53 2.19, O75 2.30", "F100": "Hf79 1.92", "H101": "O75 0.97"}, "bader_charges_e": {"O75": -1.32, "Hf79": 2.8, "F100": -0.71, "H101": 0.62, "sum over the atoms from the gas": -0.09}, "gap_eV": {"r²SCAN+rVV10": 4.41, "HSE06-D3(BJ)": 5.51}, "dipole_e_Å": -0.24, "other_bonds_since_the_reactants": "Hf62–F96 formed, and Hf79–F96 parted"}]}, "structures": {"about": "Positions in Å of the reacting groups and the atoms that hold them, with the vacuum along +z. The minima and saddles are r²SCAN+rVV10's. The slab is periodic in its plane, so two bonded atoms may be printed a cell apart.", "the path's start": "O51 3.76 3.12 14.82; O53 0.07 3.09 14.44; Hf60 -0.27 1.05 14.03; Hf64 2.59 -0.70 14.72; O75 1.58 1.08 15.08; O78 1.13 5.07 15.78; Hf79 1.89 3.04 15.71; F94 3.20 1.87 17.04; F96 0.78 2.64 17.29; F98 3.31 4.37 17.02; F100 1.23 0.23 18.12; H101 1.08 1.13 17.86", "the saddle": "O51 3.52 3.38 14.84; O53 0.22 3.09 14.16; Hf60 -0.27 1.07 13.98; Hf64 2.59 -0.66 14.67; O75 1.47 1.06 15.26; O78 1.37 5.12 15.56; Hf79 1.80 3.05 15.90; F94 3.19 1.79 17.03; F96 -0.12 3.53 16.57; F98 3.14 4.22 17.20; F100 0.71 1.20 17.67; H101 0.88 0.79 16.82", "the path's end": "O51 3.69 3.14 14.85; O53 0.27 3.05 14.44; Hf60 -0.27 1.08 14.02; Hf64 2.66 -0.79 14.66; O75 1.49 0.95 15.42; O78 1.20 5.11 15.82; Hf79 1.90 3.16 15.89; F94 3.29 1.78 17.10; F96 -1.20 4.03 16.47; F98 3.34 4.35 17.09; F100 0.94 2.61 17.45; H101 1.19 0.73 16.32"}, "notes_on_the_results": {"doubts": ["The path's start lies 0.64 eV above the adsorbed complex. No path up to it was converged, so a higher saddle may lie there.", "By the adsorbed complex, O66–Hf73 parted too. The search didn't ask for that, and the energies include it.", "By the path's end, Hf79–F96 parted too. The search didn't ask for that, and the energies include it.", "Another proposed path, which might be lower, came to nothing in DFT. It reacted in another way first."]}, "run_times": ["search for the lowest product with the learned potential PET-MAD and D3(BJ), 5 runs (95 to 101 atoms): 249 to 510 s each on 16 vCPUs (AMD EPYC, Intel Xeon).", "r²SCAN+rVV10 relaxation, with the learned potential PET-MAD choosing the steps, 17 runs (93 to 101 atoms): 40 to 401 s each on 16 vCPUs (AMD EPYC, Intel Xeon, Intel Xeon Platinum 8259CL).", "r²SCAN+rVV10 single point, with a search for lower electronic states, 20 runs (93 to 101 atoms): 87 to 354 s each on 16 vCPUs (AMD EPYC, AMD EPYC 9755, Intel Xeon).", "r²SCAN+rVV10 relaxation of a molecule in the DFT code, with the learned potential PET-MAD choosing the steps (2 atoms): 11 s on 8 vCPUs (AMD EPYC).", "r²SCAN+rVV10 single point of a molecule in the DFT code, with a search for lower electronic states (2 atoms): 17 s on 8 vCPUs (AMD EPYC).", "relaxations with the learned potential PET-MAD and D3(BJ) (99 atoms): 316 s on 8 vCPUs (AMD EPYC).", "search for the step's paths with the learned potential PET-MAD and D3(BJ) (101 atoms): 3,037 s on 16 vCPUs (AMD EPYC).", "starts for a second search with the learned potential PET-MAD and D3(BJ) (101 atoms): 359 s on 8 vCPUs (AMD EPYC).", "searches for saddles and their ends with a learned potential, and not DFT (101 atoms): 42 s on one shared H100.", "single points on a second search's paths with the learned potential PET-MAD and D3(BJ) (101 atoms): 135 s on 4 vCPUs (Intel Xeon).", "r²SCAN+rVV10 search for saddles and their ends in the DFT code, with the learned potential PET-MAD choosing the steps (101 atoms): 6,050 s on 16 vCPUs (Intel Xeon).", "rev-vdW-DF2 single point of a molecule in the DFT code, with a search for lower electronic states (2 atoms): 9 s on 8 vCPUs (AMD EPYC).", "RPBE single point of a molecule in the DFT code, with a search for lower electronic states (2 atoms): 6 s on 8 vCPUs (AMD EPYC).", "HSE06-D3(BJ) single point of a molecule in the DFT code, with a search for lower electronic states (2 atoms): 12 s on 8 vCPUs (AMD EPYC).", "ωB97M-V single point of a molecule in the DFT code, with a search for lower electronic states (2 atoms): 30 s on 8 vCPUs (AMD EPYC).", "rev-vdW-DF2 single point, with a search for lower electronic states (99 atoms): 181 s on 16 vCPUs (Intel Xeon).", "RPBE single point, with a search for lower electronic states (99 atoms): 173 s on 16 vCPUs (Intel Xeon).", "HSE06-D3(BJ) single point, with a search for lower electronic states (99 atoms): 414 s on 16 vCPUs (AMD EPYC).", "ωB97M-V single point, with a search for lower electronic states (99 atoms): 3,027 s on 16 vCPUs (Intel Xeon).", "rev-vdW-DF2 single points on 3 structures in the DFT code, with a search for lower electronic states (101 atoms): 131 s on 16 vCPUs (AMD EPYC).", "RPBE single points on 3 structures in the DFT code, with a search for lower electronic states (101 atoms): 204 s on 16 vCPUs (Intel Xeon).", "HSE06-D3(BJ) single points on 3 structures in the DFT code, with a search for lower electronic states (101 atoms): 1,164 s on 16 vCPUs (AMD EPYC).", "ωB97M-V single points on 3 structures in the DFT code, with a search for lower electronic states (101 atoms): 4,628 s on 16 vCPUs (AMD EPYC).", "r²SCAN+rVV10 force constants by finite differences in the DFT code, 4 runs (99 to 101 atoms): 232 to 652 s each on 16 vCPUs (AMD EPYC, Intel Xeon).", "r²SCAN+rVV10 force constants by finite differences in the DFT code (2 atoms): 25 s on 8 vCPUs (AMD EPYC)."]}